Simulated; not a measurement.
{"formula": "Hf2InN", "space_group": "P6_3/mmc", "property": "Bader charges", "method": {"name": "r²SCAN, with Bader's analysis of the density", "program": "our DFT code", "known_error": "In our tests on over 100 crystals, our DFT code's and VASP's mean charges of an element differed by 0.01 e in the median, and by about 0.3 e at most, in perchlorates, where our DFT code's match a calculation with all the electrons."}, "notes": ["A Bader charge is not an oxidation state: in a salt it's usually smaller, and in an alloy it also counts how the atoms share the space.", "Our own script averages the atoms' charges, and gives any maximum of the density on a bond between two like atoms of a non-metal or metalloid to those atoms.", "Electrons between the atoms, as in an electride, count as an atom's unless the density has a maximum there.", "The values leave out spin–orbit coupling."], "values": {"mean_charges_e": {"Hf": 1.46, "In": -0.91, "N": -2.02}, "mean_basin_volumes_Å3": {"Hf": 14.7, "In": 25.6, "N": 12.0}}, "structure": {"cell": {"a": 3.232, "c": 14.799}, "sites": [["Hf", "4f", "1/3", "2/3", 0.5845], ["In", "2c", "1/3", "2/3", 0.25], ["N", "2a", 0, 0, 0]], "relaxed_in": "r²SCAN", "starting_structure": "a calculated one, made by putting other elements into a structure from the Materials Project or the Crystallography Open Database and relaxing it with the learned potential PET-OMat"}, "ground_state": {"method": "r²SCAN", "program": "our DFT code", "energy_above_hull_meV_per_atom": 0, "magnetic_order": "none"}, "run_times": {"this_property": ["Our DFT code, r²SCAN single point with Bader charges (8 atoms, 900 k-points): 24 s on 4 vCPUs (AMD EPYC)."]}}